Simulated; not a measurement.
{"formula": "Ge5As2Te8", "space_group": "P-3m1", "property": "Raman spectrum", "method": {"name": "harmonic modes at Γ, from force constants by displacements in r²SCAN+rVV10", "program": "The DFT code, with our own scripts for the modes and their symmetries", "known_error": "In our tests on 8 metals, half of 23 measured Raman lines were met within 2.1%, but three were 13 to 15% off; none of those crystals had an imaginary mode at Γ."}, "notes": ["Only a few kinds of bond are examined in naming a mode's motion, so it may also stretch others.", "The lines' areas aren't calculated.", "A negative frequency is an imaginary one.", "The k-points can move a metal's low modes far: in our tests a denser mesh raised one by half in one metal, and made a large imaginary one real in another.", "The values leave out spin–orbit coupling."], "caution": "Some of these results are doubtful; see the notes after them.", "values": {"lines_allowed_by_symmetry": 14, "strongest_line_cm-1": null, "strongest_line_percent_of_area": null, "strongest_line_efficiency_1e-9_per_cm_per_sr": null, "total_efficiency_1e-9_per_cm_per_sr": null, "lines": [{"frequency_cm-1": -20, "symmetry": "Eg", "kinetic_energy_and_motion": "As 45%, Ge 42%"}, {"frequency_cm-1": 32, "symmetry": "A1g", "kinetic_energy_and_motion": "Te 68%, Ge 16%, As 16%"}, {"frequency_cm-1": 50, "symmetry": "Eg", "kinetic_energy_and_motion": "Te 83%"}, {"frequency_cm-1": 51, "symmetry": "Eg", "kinetic_energy_and_motion": "Te 51%, Ge 44%"}, {"frequency_cm-1": 70, "symmetry": "A1g", "kinetic_energy_and_motion": "Te 72%, Ge 18%"}, {"frequency_cm-1": 83, "symmetry": "Eg", "kinetic_energy_and_motion": "Ge 48%, Te 48%"}, {"frequency_cm-1": 104, "symmetry": "A1g", "kinetic_energy_and_motion": "Te 84%"}, {"frequency_cm-1": 110, "symmetry": "Eg", "kinetic_energy_and_motion": "Te 99%"}, {"frequency_cm-1": 112, "symmetry": "Eg", "kinetic_energy_and_motion": "Te 56%, Ge 25%, As 18%; stretches Ge–Te"}, {"frequency_cm-1": 122, "symmetry": "Eg", "kinetic_energy_and_motion": "Te 49%, Ge 36%; stretches Ge–Te"}, {"frequency_cm-1": 122, "symmetry": "A1g", "kinetic_energy_and_motion": "Te 100%"}, {"frequency_cm-1": 151, "symmetry": "A1g", "kinetic_energy_and_motion": "Ge 66%, Te 32%; stretches Ge–Te"}, {"frequency_cm-1": 167, "symmetry": "A1g", "kinetic_energy_and_motion": "Ge 81%, Te 19%; stretches Ge–Te"}, {"frequency_cm-1": 188, "symmetry": "A1g", "kinetic_energy_and_motion": "As 71%, Te 25%; stretches As–Te"}], "optical_modes_by_where_symmetry_allows_them": {"Raman": "7A1g + 7Eg", "infrared": "7A2u + 7Eu"}}, "structure": {"cell": {"a": 4.149, "c": 27.005}, "sites": [["Ge", "1a", 0, 0, 0], ["Ge", "2d", "1/3", "2/3", 0.1286], ["Ge", "2d", "1/3", "2/3", 0.7424], ["As", "2c", 0, 0, 0.3884], ["Te", "2c", 0, 0, 0.1922], ["Te", "2d", "1/3", "2/3", 0.3201], ["Te", "2d", "1/3", "2/3", 0.5552], ["Te", "2d", "1/3", "2/3", 0.9359]], "relaxed_in": "r²SCAN+rVV10", "starting_structure": "a calculated one from the Materials Project"}, "ground_state": {"method": "r²SCAN+rVV10", "program": "dft", "energy_above_hull_meV_per_atom": 37, "magnetic_order": "none"}, "notes_on_the_results": {"notes": ["In r²SCAN+rVV10 the crystal has no gap, so any laser would be in resonance.", "An imaginary frequency means that in r²SCAN+rVV10 the crystal would distort along that vibration. Moving the atoms along the vibration at 90i cm⁻¹ would lower the space group to Cm or C2, or further, depending on how its components are combined.", "An imaginary mode, Eu at 90i cm⁻¹, isn't Raman-active, and so isn't among the lines.", "Its harmonic spectrum, by frozen waves, has a mode of 90i cm⁻¹ at Γ, so the crystal may distort at 0 K, and all of this is for the undistorted structure.", "The remaining notes are on the crystal's structure and ground state.", "Learned potentials relaxed some other structures of this formula and put them higher, and DFT didn't calculate them, so one may still be lower.", "The ground state's bands, in r²SCAN+rVV10, touch or overlap only slightly, and that functional can close a real gap."]}, "run_times": {"this_property": ["r²SCAN+rVV10 finite-difference Γ-point phonons with their ground state (15 atoms, 288 k-points): 20 min on 16 vCPUs (AMD EPYC)."]}}